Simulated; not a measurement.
{"reaction": "MgCp2(py) → MgCp2 + pyridine", "what": "Loss of py from bis(cyclopentadienyl)(pyridine)magnesium as a neutral molecule, in the gas", "ligands": {"Cp": "cyclopentadienyl", "py": "pyridine"}, "about": "Each species is calculated as one uncharged molecule in vacuum, in its lowest form found, whatever its form in a real solid, liquid or vapour. Molecules are chosen to fill series, and some have never been made.", "series": ["Loss of L from MgCp2L as a neutral molecule, in the gas"], "method": {"program": "The DFT code, in Gaussian basis sets, with all electrons and scalar relativity (X2C).", "structures": "Shapes, conformers and spins were searched with the learned potential OrbMol-v2. The lowest few of each spin were then relaxed in PBE0-D3(BJ), which also gave the harmonic vibrations. That used x2c-TZVPPall on C and H, and the energies' basis on other atoms.", "energies": "Single points on those structures, each with a search for lower electronic states, in x2c-TZVPPall (quadruple zeta from K on) with added diffuse functions, and with no counterpoise correction. Open shells are unrestricted, and so is a singlet where that lowers it. Each species has the spin that is lowest in ωB97M-V, which is the main method. ωB97M(2) is a double hybrid.", "CCSD(T)": "On restricted Hartree–Fock orbitals, in x2c-TZVPPall, plus MP2's change on going to x2c-QZVPPall with added diffuse functions. Hf to Hg instead have cc-pwCVTZ-PP and cc-pwCVQZ-PP, with core potentials. The valence is correlated, with any shells just under it, and the rest is frozen. It isn't extrapolated to a complete basis.", "thermal_terms": "An ideal gas at 1 bar, of rigid rotors with PBE0-D3(BJ)'s unscaled harmonic vibrations. The entropy of modes under about 100 cm⁻¹ is damped by Grimme's formula. Only one conformer counts, so entropies and free energies of floppy molecules are rough. All the methods share these terms, and the spin–orbit shift.", "charges_and_bond_orders": "Intrinsic charges and spin populations come from the DFT code's own form of intrinsic atomic orbitals, and bond orders are Wiberg–Mayer indices in similar orbitals.", "spin_orbit_coupling": "Only degenerate radicals' first-order lowering is counted, from their PBE0 orbitals, or for a free atom from the DFT code's built-in PBE atom."}, "check_against_measurements": "This reaction counts as unchecked, as the check had too few cases like it. On 25 measured binding enthalpies of neutral ligands (mostly CO on transition metals, and amines and ethers on group 13), ωB97M-V is off by a mean of 13 kJ/mol (12%), and misses the marks that were set beforehand.", "check_of_the_search": "Of 139 random reactions that were searched again, with 2.5 times the effort and other random starts, 0 of 263 species and 2 of 32 saddles came out over 4 kJ/mol lower. The largest fall in a barrier was 41 kJ/mol (13%). The reaction enthalpies moved by a mean of 0.1 kJ/mol (0.04%). That leaves out 1 whose repeat hadn't ended.", "products_less_reactants": {"enthalpy_at_298_K_kJ_per_mol": {"ωB97M-V": 39.4, "PBE0-D3(BJ)": 38.3, "r²SCAN-D4": 39.3, "ωB97M(2)": 39.0, "CCSD(T)": 40.2}, "agreement": "The 5 values agree on its sign. They span 2 kJ/mol, or 5% of ωB97M-V's.", "its_parts_kJ_per_mol": {"ωB97M-V electronic energy": 44.8, "spin–orbit shift": 0.0, "PBE0-D3(BJ) zero-point energy": -2.8, "heating to 298 K": -2.6}, "PBE0-D3(BJ)_entropy_at_298_K_J_per_mol_K": 144, "ωB97M-V_Gibbs_energy_at_1_bar_kJ_per_mol": {"298 K": -4, "500 K": -36, "700 K": -67}, "D3(BJ)_dispersion's_part_of_PBE0's_value_kJ_per_mol": 23.5}, "the_broken_bond_in_PBE0-D3(BJ)": {"ligand": "py", "distances_Å": {"Mg–N": 2.209}, "bond_order": 0.16, "relaxed_force_constant_N_per_m": 56, "ligand's_intrinsic_charge_e": 0.06, "ligand's_Bader_charge_e": -0.01, "electronic_energy_to_part_the_unrelaxed_fragments_kJ_per_mol": 89, "their_relaxation_afterwards_kJ_per_mol": {"the rest": -45, "the ligand": -1}}, "ceilings_on_the_rate": {"method": "A rough ceiling, as no path was searched: the equilibrium constant, times the rate at which the two products would rejoin if every collision of hard spheres 5 Å across did so, and at most kT/h. A barrier to rejoining, a change of spin or the need to line up makes the real rate lower, perhaps by powers of ten. It's the forward rate alone, in the high-pressure limit, so a small molecule at a reactor's pressure can be far slower, and a surface far faster. The rates aren't checked against measurements, and an error of 10 kJ/mol changes one 8-fold at 300 °C. The methods share their entropies, whose error can be tenfold too, and isn't in the spread.", "200 °C": "In every method it's at the cap that kT/h sets, 10^13.0 per s, so the energies don't limit it.", "300 °C": "In every method it's at the cap that kT/h sets, 10^13.1 per s, so the energies don't limit it.", "400 °C": "In every method it's at the cap that kT/h sets, 10^13.1 per s, so the energies don't limit it."}, "species": [{"species": "MgCp2(py)", "name": "bis(cyclopentadienyl)(pyridine)magnesium", "formula": "C15H15MgN", "spin": "singlet", "starts_relaxed": {"by the learned potential": 48, "by DFT, until clearly higher": 3}, "in_PBE0-D3(BJ)": {"bonds_to_the_centre": [{"ligand": "Cp", "count": 2, "binds": "by 5 of its 5 possible donor atoms", "distances_Å": {"Mg–C": [2.38, 2.389, 2.417, 2.44, 2.47]}, "sum_of_those_bonds'_orders": 0.26, "ligand's_intrinsic_charge_e": -0.9}, {"ligand": "py", "count": 1, "distances_Å": {"Mg–N": 2.209}, "bond_order": 0.16, "relaxed_force_constant_N_per_m": 56, "ligand's_intrinsic_charge_e": 0.06}], "angles_degrees": {"Cp–Mg–Cp": [146], "Cp–Mg–N": [107]}, "centre's_charge_e": {"intrinsic": 1.74, "Bader": 1.73}, "dipole_moment_D": 6.48, "highest_filled_level_eV": -5.5, "orbital_gap_eV": 3.68, "zero_point_energy_kJ_per_mol": 676.7, "entropy_at_298_K_J_per_mol_K": 527, "strongest_harmonic_infrared_bands_[cm⁻¹,km/mol]": [[385, 104], [715, 69], [783, 409], [793, 73], [1036, 90]], "atoms_Å": "Mg 0.000 0.000 0.000; C 1.729 1.718 0.115; C 0.464 2.324 0.301; C -0.263 2.188 -0.897; C 0.546 1.490 -1.823; C 1.781 1.219 -1.201; H 2.529 1.690 0.841; H 0.119 2.813 1.200; H -1.268 2.542 -1.073; H 0.278 1.247 -2.842; H 2.616 0.702 -1.651; C -2.098 0.159 1.113; C -1.318 -0.729 1.890; C -1.106 -1.897 1.131; C -1.723 -1.724 -0.124; C -2.343 -0.453 -0.132; H -2.434 1.139 1.415; H -0.984 -0.558 2.903; H -0.552 -2.768 1.451; H -1.763 -2.452 -0.921; H -2.912 -0.028 -0.946; C 2.553 -1.617 0.749; C 3.544 -2.579 0.701; C 3.518 -3.510 -0.324; C 2.496 -3.443 -1.257; C 1.540 -2.454 -1.122; N 1.564 -1.553 -0.141; H 2.547 -0.861 1.525; H 4.322 -2.590 1.453; H 4.281 -4.276 -0.395; H 2.433 -4.146 -2.076; H 0.715 -2.377 -1.822"}}, {"species": "MgCp2", "name": "bis(cyclopentadienyl)magnesium", "formula": "C10H10Mg", "spin": "singlet", "starts_relaxed": {"by the learned potential": 32, "by DFT, until clearly higher": 1}, "in_PBE0-D3(BJ)": {"bonds_to_the_centre": [{"ligand": "Cp", "count": 2, "binds": "by 5 of its 5 possible donor atoms", "distances_Å": {"Mg–C": [2.323, 2.323, 2.323, 2.324, 2.324]}, "sum_of_those_bonds'_orders": 0.31, "ligand's_intrinsic_charge_e": -0.9}], "angles_degrees": {"Cp–Mg–Cp": [180]}, "centre's_charge_e": {"intrinsic": 1.79, "Bader": 1.71}, "dipole_moment_D": 0.01, "highest_filled_level_eV": -6.36, "orbital_gap_eV": 6.09, "zero_point_energy_kJ_per_mol": 439.6, "entropy_at_298_K_J_per_mol_K": 390, "strongest_harmonic_infrared_bands_[cm⁻¹,km/mol]": [[502, 90], [797, 558], [1035, 85], [1154, 8], [3247, 12]], "atoms_Å": "Mg 0.000 0.000 0.000; C 0.705 0.125 -2.211; C 1.065 1.336 -1.575; C -0.123 1.995 -1.184; C -1.218 1.192 -1.578; C -0.707 0.036 -2.212; H 1.387 -0.598 -2.632; H 2.071 1.699 -1.426; H -0.184 2.951 -0.685; H -2.263 1.426 -1.433; H -1.291 -0.767 -2.636; C 0.603 0.013 2.243; C 1.249 -1.086 1.632; C 0.253 -1.985 1.184; C -1.008 -1.440 1.519; C -0.792 -0.205 2.173; H 1.090 0.864 2.696; H 2.316 -1.222 1.536; H 0.426 -2.927 0.686; H -1.968 -1.894 1.321; H -1.558 0.448 2.564"}}, {"species": "pyridine", "name": "pyridine", "formula": "C5H5N", "smiles": "c1ccncc1", "spin": "singlet"}], "run_times": ["search over shapes, conformers and spins, with the learned potential OrbMol-v2, 3 runs (11 to 32 atoms): 12 to 295 s each on 4 vCPUs (AMD EPYC).", "PBE0-D3(BJ) relaxations and vibrations, in the DFT code (32 atoms): 497 s on 16 vCPUs (AMD EPYC).", "single points in four functionals, with PBE0's charges and bond orders, in the DFT code (32 atoms): 273 s on 16 vCPUs (AMD EPYC).", "PBE0-D3(BJ) relaxations and vibrations, in the DFT code (21 atoms): 76 s on 8 vCPUs (AMD EPYC).", "single points in four functionals, with PBE0's charges and bond orders, in the DFT code (21 atoms): 90 s on 8 vCPUs (AMD EPYC).", "PBE0-D3(BJ) relaxations and vibrations, in the DFT code (11 atoms): 23 s on 4 vCPUs (AMD EPYC).", "single points in four functionals, with PBE0's charges and bond orders, in the DFT code (11 atoms): 44 s on 4 vCPUs (AMD EPYC).", "CCSD(T) in a triple-zeta basis, and MP2 in a quadruple-zeta one, in the DFT code (32 atoms): 131 s on one H200.", "CCSD(T) in a triple-zeta basis, and MP2 in a quadruple-zeta one, in the DFT code (21 atoms): 328 s on 32 vCPUs (AMD EPYC).", "CCSD(T) in a triple-zeta basis, and MP2 in a quadruple-zeta one, in the DFT code (11 atoms): 17 s on 16 vCPUs (AMD EPYC).", "PBE0-D3(BJ) single points of the two unrelaxed fragments, in the DFT code (21 atoms): 17 s on 8 vCPUs (AMD EPYC)."]}